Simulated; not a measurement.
{"material": "amorphous SiO₂/largely crystalline HfO₂ with an oxide layer of 50% Be and 50% P, at 3.6×10¹⁴ cations/cm²", "family": "thinner and thicker dipole layers between amorphous silica and largely crystalline hafnia", "design": {"dopant": "P", "codopant": "Be", "share": 50, "cations": 4}, "added_cations_1e14_per_cm2": {"Be": 1.81, "P": 1.81}, "method": "Learned potentials made this structure. NEP89 quenched the two films, and PET-MAD relaxed them, and then, with every mass set to 25 u, melted the middle of the stack at 5000 K, held it at 3200 K for 4.5 ps, cooled it to 1400 K in 9 ps and then to 100 K, and relaxed it. r²SCAN at 500 eV (PAW, Γ point, dipole correction) then relaxed it for up to 12 steps, towards 0.12 eV/Å. Atoms tagged 0 stayed where the potentials put them, and those tagged 2 moved as one body. The undoped stacks' and crystalline oxides' values were calculated beforehand in the DFT code, with the same PAW files. A threshold shift is the vacuum step of a blank, which is the same stack with a layer of HfO₂, less this stack's. In trials with P alone, at eight cations a cell, no chain of bonds joined the silica to the hafnia in 3 of 16 cells. The shift of such a cell is that of two separate faces with the oxide between them, and not of a bonded gate stack. The blank's layer has as many cations as this one. What HSE06 adds to the blank is taken from a blank with eight. No cell was tested for whether bonds still join the silica to the hafnia.", "check_against_measurements": "At this dose the method failed its check. With La, Al and Y, mean shifts from the blank were 0.165 V off, where predicting no shift gives 0.166, though the three came out in the measured order. From the stack with no layer, which wasn't the check's zero, they were 0.05 V off. The measured values were interpolated or scaled from other doses, and the other elements and quantities are unchecked at this one. No measured shift was compared for Be. No measured shift was compared for P.", "limits": "There is no silicon channel, gate metal or fixed charge, and the layer was put at the interface by hand. The potentials have no explicit long-range electrostatics. PET-MAD's energies favour large dipoles more than r²SCAN's do, so it probably exaggerates differences between layers. The slab's free faces can set its gap. The melt's height is fixed by an assumed volume for each oxide, which the added thickness mostly repeats.", "note": "This is one small glass. Its step scatters from glass to glass by 0.6 to 1.2 V, depending on the layer, so only the mean of many is a prediction. A state's shares are as the DFT code divides it among the atoms, and another division would give other shares.", "zero_of_the_shifts": "The blank only adds HfO₂ to HfO₂, which should shift nothing, yet its vacuum step lies 0.21 ± 0.05 V from that of the stack with no layer, for an unknown cause. So the zero of these shifts is unsure by about that much, and those from the blank were mostly more negative than the measured ones. This layer's mean shift is negative from the blank and positive from the stack with no layer, so the calculation doesn't show which way it moves a threshold.", "threshold_shift_of_all_cells_V": {"mean": -0.17, "standard_error": 0.089, "cells": 127, "mean_from_the_stack_with_no_layer": 0.041}, "r2SCAN": {"vacuum_step_hafnia_less_silica_eV": -3.719, "slab_gap_eV": 2.701, "highest_filled_state_shares": {"Si": 0.03, "O": 0.95, "Hf": 0.0, "P": 0.0, "Be": 0.01}, "lowest_empty_state_shares": {"Si": 0.0, "O": 0.4, "Hf": 0.6, "P": 0.0, "Be": 0.0}, "threshold_shift_V": 2.16, "largest_force_left_eV_per_angstrom": 0.071, "dopants": {"Be": {"effective_coordination_number": 3.19, "oxygen_bond_angstrom": 1.592, "share_of_its_oxygens_on_Si": 0.71, "share_of_its_oxygens_on_Hf": 0.43}, "P": {"effective_coordination_number": 3.9, "oxygen_bond_angstrom": 1.533, "share_of_its_oxygens_on_Si": 0.12, "share_of_its_oxygens_on_Hf": 0.75}}, "Si_O_Si_bridges": 44, "oxygens_on_one_Si": 8, "O_O_bonds": 0}, "structure_from_the_learned_potentials": {"cell_angstrom": [10.5, 10.5, 28.0], "elements": "Si O Si O Si O Si Si O O O Si O Si O O O Si O O O O Si O Si O O O O Si O O O O O O Si Si Si Si Si O O O O O Si O O O O O O O O O Si O O O Si Si O O O Si O Si O O Si Si O O Hf Hf O O Hf O Hf O O O O Hf Hf O Hf O Hf O O Hf O O O O O Hf O Hf O O O O Hf O O O O Hf O O Hf O O Hf Hf O O Hf O Hf Hf O Hf O O O Hf O O O Hf O O O O O O Hf Hf O P O P O O O O O Be O Be", "tags": "01010000111111011111110110011001001011101000011110000010000101001101001012122112212112211222111221112121111122121111221112221212122122122212122211111111111", "positions_angstrom": [[3.743, 9.258, 7.372], [5.629, 4.543, 15.556], [0.996, 9.025, 6.53], [3.658, 2.069, 10.976], [5.669, 6.847, 7.538], [3.729, 0.395, 7.585], [1.188, 6.043, 6.211], [9.689, 3.949, 5.979], [8.63, 9.46, 12.765], [2.238, 0.597, 12.599], [6.91, 3.238, 12.114], [8.735, 1.396, 9.414], [1.744, 6.911, 9.999], [1.834, 5.295, 10.409], [6.398, 7.084, 8.963], [8.045, 6.916, 13.399], [6.149, 8.653, 12.859], [6.201, 4.621, 11.7], [0.328, 4.75, 10.038], [8.96, 0.174, 10.438], [5.819, 5.476, 13.006], [3.241, 3.022, 13.4], [3.985, 4.706, 6.332], [6.633, 0.208, 11.539], [3.472, 1.692, 12.568], [5.349, 4.508, 5.406], [6.988, 3.467, 7.24], [8.813, 2.756, 10.316], [3.997, 9.376, 11.654], [10.188, 5.199, 8.645], [9.614, 4.097, 7.607], [8.76, 1.599, 12.653], [8.946, 6.193, 8.93], [3.477, 3.138, 6.571], [2.266, 5.123, 11.911], [4.702, 2.614, 8.652], [5.366, 10.006, 12.31], [7.677, 8.179, 12.457], [4.002, 3.3, 9.967], [4.295, 1.884, 7.268], [8.53, 3.069, 11.932], [2.595, 9.152, 6.223], [4.532, 5.652, 7.583], [8.241, 4.316, 5.274], [0.747, 9.041, 8.141], [2.766, 4.258, 9.502], [0.806, 7.757, 14.062], [7.936, 7.824, 10.896], [0.1, 6.416, 13.633], [8.18, 1.117, 6.236], [0.695, 7.567, 5.864], [9.844, 1.242, 8.245], [0.072, 10.287, 6.042], [0.232, 5.026, 5.393], [1.541, 9.427, 10.625], [2.716, 5.594, 5.807], [6.854, 4.629, 6.089], [5.634, 1.477, 6.456], [7.288, 1.22, 8.647], [4.952, 4.334, 10.747], [9.772, 1.103, 6.594], [8.248, 0.266, 11.887], [5.046, 8.304, 7.035], [3.22, 8.6, 8.765], [7.287, 5.355, 10.751], [7.672, 6.613, 9.85], [6.85, 6.189, 6.598], [1.732, 8.421, 9.373], [0.929, 5.877, 7.822], [10.278, 2.436, 5.796], [2.394, 9.601, 11.988], [7.044, 1.832, 7.15], [4.199, 9.844, 17.026], [3.085, 2.995, 20.713], [5.469, 0.877, 17.368], [1.836, 6.486, 22.3], [5.94, 4.741, 22.723], [6.679, 3.865, 17.747], [2.885, 9.804, 18.496], [0.69, 4.737, 22.726], [1.837, 2.989, 22.299], [4.223, 1.119, 19.019], [8.335, 2.988, 20.714], [9.597, 2.889, 16.957], [1.712, 4.624, 18.527], [9.748, 8.237, 21.195], [7.087, 2.989, 22.3], [1.411, 4.819, 15.775], [3.06, 3.164, 18.664], [0.692, 8.237, 22.72], [4.499, 8.241, 21.195], [5.614, 9.99, 20.91], [4.234, 4.809, 19.141], [6.61, 6.14, 14.689], [4.428, 2.899, 17.086], [0.692, 1.239, 22.722], [8.334, 6.492, 20.713], [9.519, 1.261, 19.071], [10.416, 8.728, 15.003], [5.647, 8.095, 17.251], [3.133, 4.742, 22.672], [8.334, 6.679, 18.566], [0.362, 6.485, 20.91], [6.985, 1.239, 18.698], [4.214, 8.1, 18.924], [1.471, 10.151, 17.017], [8.054, 9.917, 18.627], [9.537, 8.34, 18.975], [0.365, 2.989, 20.909], [3.083, 9.988, 20.712], [9.418, 10.102, 17.113], [9.749, 4.737, 21.196], [1.732, 8.022, 18.339], [7.071, 6.567, 17.057], [0.165, 1.18, 17.421], [8.55, 5.11, 15.024], [8.384, 1.242, 22.671], [1.836, 9.987, 22.297], [0.219, 8.499, 16.932], [1.726, 1.652, 18.486], [6.406, 2.125, 16.015], [9.75, 1.24, 21.196], [5.941, 1.239, 22.725], [7.085, 6.49, 22.298], [8.233, 2.931, 18.627], [3.134, 8.239, 22.67], [2.794, 6.292, 18.676], [3.133, 1.241, 22.665], [6.989, 8.226, 18.954], [8.381, 4.74, 22.668], [4.499, 4.74, 21.196], [9.08, 4.75, 18.957], [8.384, 8.24, 22.672], [8.333, 9.991, 20.714], [9.966, 4.823, 16.247], [5.613, 2.99, 20.911], [3.084, 6.49, 20.713], [5.942, 8.242, 22.722], [4.747, 0.778, 13.154], [0.36, 9.988, 20.91], [5.478, 7.587, 15.384], [4.501, 1.239, 21.194], [7.087, 9.99, 22.301], [5.613, 6.491, 20.908], [2.529, 5.877, 15.498], [3.418, 6.05, 16.75], [5.811, 3.449, 16.525], [3.262, 5.532, 14.265], [6.718, 9.813, 17.032], [1.802, 7.276, 15.421], [9.886, 6.584, 17.136], [1.791, 8.516, 13.052], [2.933, 4.485, 13.085], [9.29, 4.295, 12.589], [9.272, 5.631, 13.383]]}, "structure_after_r2SCAN": {"cell_angstrom": [10.5, 10.5, 28.0], "elements": "Si O Si O Si O Si Si O O O Si O Si O O O Si O O O O Si O Si O O O O Si O O O O O O Si Si Si Si Si O O O O O Si O O O O O O O O O Si O O O Si Si O O O Si O Si O O Si Si O O Hf Hf O O Hf O Hf O O O O Hf Hf O Hf O Hf O O Hf O O O O O Hf O Hf O O O O Hf O O O O Hf O O Hf O O Hf Hf O O Hf O Hf Hf O Hf O O O Hf O O O Hf O O O O O O Hf Hf O P O P O O O O O Be O Be", "tags": "01010000111111011111110110011001001011101000011110000010000101001101001012122112212112211222111221112121111122121111221112221212122122122212122211111111111", "positions_angstrom": [[3.743, 9.258, 7.372], [5.741, 4.297, 15.423], [0.996, 9.025, 6.53], [3.556, 1.9, 10.937], [5.669, 6.847, 7.538], [3.729, 0.395, 7.585], [1.188, 6.043, 6.211], [9.689, 3.949, 5.979], [8.649, 9.371, 12.748], [2.218, 0.379, 12.67], [6.936, 3.179, 12.135], [8.732, 1.347, 9.401], [1.787, 6.864, 9.997], [1.823, 5.253, 10.422], [6.398, 7.084, 8.963], [8.161, 6.827, 13.42], [6.181, 8.542, 12.91], [6.201, 4.518, 11.639], [0.309, 4.746, 10.049], [8.926, 0.096, 10.405], [5.886, 5.471, 12.9], [3.143, 2.864, 13.359], [3.985, 4.706, 6.332], [6.611, 0.064, 11.537], [3.41, 1.527, 12.536], [5.349, 4.508, 5.406], [6.988, 3.467, 7.24], [8.833, 2.687, 10.324], [3.976, 9.162, 11.746], [10.188, 5.199, 8.645], [9.614, 4.097, 7.607], [8.741, 1.494, 12.634], [8.946, 6.193, 8.93], [3.477, 3.138, 6.571], [2.203, 5.074, 11.952], [4.702, 2.614, 8.652], [5.355, 9.86, 12.324], [7.705, 8.081, 12.478], [3.94, 3.177, 9.982], [4.295, 1.884, 7.268], [8.542, 2.97, 11.921], [2.595, 9.152, 6.223], [4.532, 5.652, 7.583], [8.241, 4.316, 5.274], [0.747, 9.041, 8.141], [2.737, 4.183, 9.546], [0.906, 7.465, 14.158], [7.924, 7.678, 10.938], [0.14, 6.01, 14.048], [8.18, 1.117, 6.236], [0.695, 7.567, 5.864], [9.844, 1.242, 8.245], [0.072, 10.287, 6.042], [0.232, 5.026, 5.393], [1.526, 9.331, 10.65], [2.716, 5.594, 5.807], [6.854, 4.629, 6.089], [5.634, 1.477, 6.456], [7.288, 1.22, 8.647], [4.859, 4.146, 10.879], [9.772, 1.103, 6.594], [8.229, 0.162, 11.858], [5.046, 8.304, 7.035], [3.22, 8.6, 8.765], [7.219, 5.208, 10.6], [7.648, 6.538, 9.82], [6.85, 6.189, 6.598], [1.733, 8.377, 9.353], [0.929, 5.877, 7.822], [10.278, 2.436, 5.796], [2.364, 9.391, 12.021], [7.044, 1.832, 7.15], [4.371, 9.672, 17.003], [3.272, 2.796, 20.671], [5.676, 0.685, 17.325], [2.023, 6.288, 22.257], [6.126, 4.542, 22.681], [6.956, 3.616, 17.544], [3.061, 9.646, 18.449], [0.877, 4.539, 22.684], [2.024, 2.79, 22.257], [4.438, 0.924, 18.996], [8.521, 2.789, 20.671], [9.888, 2.82, 16.872], [1.941, 4.445, 18.584], [9.935, 8.038, 21.153], [7.273, 2.79, 22.258], [1.74, 4.618, 15.855], [3.265, 2.979, 18.622], [0.879, 8.039, 22.677], [4.686, 8.042, 21.153], [5.8, 9.792, 20.868], [4.465, 4.61, 19.102], [6.642, 5.977, 14.615], [4.643, 2.711, 17.061], [0.878, 1.04, 22.68], [8.52, 6.293, 20.67], [9.771, 1.116, 18.999], [10.491, 8.428, 15.058], [5.817, 7.893, 17.252], [3.32, 4.544, 22.629], [8.499, 6.437, 18.502], [0.549, 6.287, 20.868], [7.225, 1.073, 18.612], [4.404, 7.927, 18.928], [1.629, 9.921, 17.002], [8.246, 9.737, 18.57], [9.733, 8.113, 18.901], [0.551, 2.79, 20.867], [3.27, 9.79, 20.669], [9.612, 9.942, 17.083], [9.936, 4.538, 21.154], [1.925, 7.815, 18.337], [7.151, 6.323, 17.085], [0.371, 1.034, 17.31], [8.475, 4.912, 14.956], [8.57, 1.044, 22.629], [2.022, 9.789, 22.254], [0.377, 8.286, 16.989], [1.961, 1.436, 18.385], [6.506, 1.868, 15.856], [9.936, 1.041, 21.153], [6.128, 1.04, 22.682], [7.272, 6.291, 22.256], [8.503, 2.779, 18.52], [3.32, 8.04, 22.628], [3.008, 6.101, 18.643], [3.32, 1.042, 22.622], [7.206, 8.036, 18.93], [8.567, 4.542, 22.626], [4.686, 4.542, 21.154], [9.241, 4.561, 19.028], [8.571, 8.041, 22.629], [8.52, 9.792, 20.672], [10.171, 4.754, 15.822], [5.8, 2.791, 20.869], [3.271, 6.291, 20.67], [6.129, 8.043, 22.68], [4.722, 0.661, 13.114], [0.547, 9.789, 20.867], [5.623, 7.461, 15.38], [4.688, 1.04, 21.152], [7.274, 9.791, 22.258], [5.799, 6.292, 20.866], [2.791, 5.691, 15.495], [3.702, 5.929, 16.726], [5.994, 3.214, 16.39], [3.464, 5.381, 14.214], [6.897, 9.604, 17.014], [2.016, 7.08, 15.414], [10.017, 6.305, 17.033], [1.714, 8.217, 13.004], [2.954, 4.352, 13.032], [9.325, 4.195, 12.576], [9.199, 5.476, 13.408]]}, "run_times": ["melt and quench of 2 cells with the learned potential PET-MAD, 64 runs (155 atoms): 3,953 to 5,178 s each on 4 vCPUs (AMD EPYC).", "r²SCAN relaxation, 128 runs (155 atoms): 99 to 904 s each on 16 vCPUs (AMD EPYC, Intel Xeon).", "HSE06 single point, 3 runs (155 atoms): 358 to 512 s each on 16 vCPUs (AMD EPYC)."]}